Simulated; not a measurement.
{"formula": "Nb2PdSn", "space_group": "P2_1/m", "property": "electric field gradients and quadrupole couplings", "method": {"name": "r²SCAN", "program": "our DFT code", "known_error": "In our tests on 74 crystals, 83 quadrupole couplings of various elements lay typically 10% from the measured ones, and within 25% four times in five, though small ones can be far off."}, "notes": ["The gradients are for atoms at rest. Vzz is the tensor's principal value of largest size. A coupling is the size of eQVzz/h, for the isotope's tabulated quadrupole moment Q (Stone, IAEA, INDC(NDS)-0833, 2021). A site's number counts its element's sites in the structure's order.", "Spin–orbit coupling is left out, which can move the gradients at and beside Sn. In our tests it moved some heavy elements' by next to nothing, and Bi's in Bi₂Se₃ by over half.", "The gradient at Pd is what is left of large parts that cancel. In our repeats of gradients over 0.3 × 10²¹ V/m² that passed our other checks, our DFT code's and VASP's sizes differed by over a quarter at 3 of 36 sites of Pd and 12 of 55 of Pt."], "caution": "Some of these results are doubtful; see the notes after them.", "values": {"sites": {"Nb1": {"Vzz_1e21_V_per_m2": -2.83, "asymmetry": 0.99, "isotope": "93Nb", "quadrupole_coupling_size_MHz": 21.9, "highest_NQR_line_MHz": 3.35}, "Nb2": {"Vzz_1e21_V_per_m2": -3.51, "asymmetry": 0.76, "Vzz_axis": "along b", "isotope": "93Nb", "quadrupole_coupling_size_MHz": 27.2, "highest_NQR_line_MHz": 4.31}, "Pd": {"Vzz_1e21_V_per_m2": 4.8, "asymmetry": 0.86, "isotope": "105Pd", "quadrupole_coupling_size_MHz": 76.6, "highest_NQR_line_MHz": 20.7}, "Sn": {"Vzz_1e21_V_per_m2": -13.6, "asymmetry": 0.52}}}, "structure": {"cell": {"a": 4.462, "b": 3.46, "c": 9.507, "beta": 96.56}, "sites": [["Nb", "2e", 0.0288, 0.25, 0.1186], ["Nb", "2e", 0.4699, 0.25, 0.8759], ["Pd", "2e", 0.5964, 0.25, 0.364], ["Sn", "2e", 0.9007, 0.25, 0.6323]], "relaxed_in": "r²SCAN", "starting_structure": "a calculated one from the Alexandria database"}, "ground_state": {"method": "r²SCAN", "program": "our DFT code", "energy_above_hull_meV_per_atom": 41, "magnetic_order": "none"}, "notes_on_the_results": {"notes": ["By Löwdin's projections, Nb1's d orbitals hold 4.39 electrons, and dxy + dx²−y² − (dxz + dyz)/2 − dz² is −0.07, with z along the axis of Vzz; Nb2's d orbitals hold 4.25 electrons, and dxy + dx²−y² − (dxz + dyz)/2 − dz² is −0.07, with z along the axis of Vzz. These counts move charge from anions to cations, so they compare only between sites with like neighbours, and to about 0.03 electron. A positive imbalance makes Vzz more positive, but uneven p orbitals, which aren't counted, often outweigh it.", "At Pd and Sn, a coarser mesh of k-points may change the gradient by up to a quarter, or by 0.04 × 10²¹ V/m² where it is small.", "Where the asymmetry is near 1, Vzz's sign and axis say little.", "The remaining notes are on the crystal's structure and ground state.", "Another structure of this formula, one from Alexandria in space group Immm, lies 26 meV per atom below the crystal."]}, "run_times": {"this_property": ["Our DFT code, r²SCAN single point with electric field gradients, 2 runs (8 atoms): 20 s (1,260 k-points) and 38 s (2,730 k-points) on 16 vCPUs (AMD EPYC).", "Our DFT code, r²SCAN single point (8 atoms, 616 k-points): 16 s on 16 vCPUs (AMD EPYC).", "Together these used 20 vCPU-minutes."]}}